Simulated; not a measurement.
{"formula": "Ba3V4O13", "space_group": "C2/c", "property": "the electronic and static permittivities, Born charges and optical vibrations at Γ", "method": {"name": "the dielectric response, starting from the crystal as relaxed in PBE0", "program": "our DFT code", "run_in": "PBE0", "as_run": ["Our DFT code calculated the response to a field and the vibrations at Γ by perturbation theory in PBE0, for the relaxed crystal. The force constants come from a coarser k-mesh than usual, and are corrected by the change that r²SCAN shows between the two."], "by_quantity": ["birefringence: PBE0, of the electrons alone, at long wavelengths; in size", "refractive index: PBE0, of the electrons alone, at long wavelengths"], "in_general": "Perturbation theory gives the electronic permittivity and, except in most magnets, the Born charges. Where it can't take the ground state's functional, another stands in. Harmonic vibrations give the ions' part. Against measurements, r²SCAN's electronic permittivity was typically 5% off (HSE06's 2%), at worst 31% high or 66% low, and the top frequency 3%. Across 120 crystals, r²SCAN's static permittivity was typically 4% off below 20, and 21% above. Our DFT code gives the electrons' response and force constants. A repeat uses VASP. Our own scripts take slopes where runs give only forces or Berry phases, impose symmetry and sum rules, find the modes, and apply Gonze and Lee's formulas."}, "notes": ["Our DFT code calculated the response to a field and the vibrations at Γ by perturbation theory in PBE0, for the relaxed crystal. The force constants come from a coarser k-mesh than usual, and are corrected by the change that r²SCAN shows between the two."], "values": {"electronic_permittivity": 3.12, "static_permittivity": 10.2, "refractive_index": 1.765, "birefringence": 0.042, "lowest_optical_vibration_at_Γ_in_cm⁻¹": 45, "highest_vibration_at_Γ_without_the_longitudinal_shift_in_cm⁻¹": 1003, "highest_vibration_at_Γ_with_the_longitudinal_shift_in_cm⁻¹": 1017}, "structure": {"cell": {"a": 15.834, "b": 8.948, "c": 10.296, "beta": 110.18}, "sites": [["Ba", "4e", 0, 0.0981, 0.25], ["Ba", "8f", 0.2013, 0.1776, 0.6869], ["V", "8f", 0.0885, 0.194, -0.0068], ["V", "8f", 0.1094, 0.4741, 0.3593], ["O", "4e", 0, 0.4153, 0.25], ["O", "8f", 0.0202, 0.1577, 0.5438], ["O", "8f", 0.1045, 0.3922, -0.0209], ["O", "8f", 0.1268, 0.0988, 0.8851], ["O", "8f", 0.1428, 0.1433, 0.1574], ["O", "8f", 0.1623, 0.3229, 0.4351], ["O", "8f", 0.1658, 0.4592, 0.7662]], "relaxed_in": "PBE0", "starting_structure": "a measured one from the Crystallography Open Database"}, "notes_on_the_results": {"notes": ["Electronic permittivity ε∞, with the ions held: 3.18 along b, and from 3.03 to 3.14 in the plane of a and c, with a mean of 3.12. Well below the gap and above the vibrations, the mean gives a refractive index of 1.765, and the birefringence is 0.042.", "Born charges in e, as means over directions, with their range over an element's sites: Ba +2.69 to +2.99, V +3.55 to +3.89, O −2.14 to −1.57.", "Static permittivity, with the ions free and the cell held: 11.1 along b, and from 9.13 to 10.5 in the plane of a and c, with a mean of 10.2. Of the 7.13 that the ions add to the mean, 1.05 comes from the vibration at 106 cm⁻¹ (kinetic energy 56% O, 22% V and 22% Ba), 0.95 from that at 134 cm⁻¹ (45% Ba, 34% O and 21% V) and 0.91 from that at 69 cm⁻¹ (48% Ba, 35% O and 17% V). The lowest vibration that adds 0.1 or more is at 51 cm⁻¹ (40% Ba, 37% O and 23% V), and adds 0.71. The polar vibrations' mean frequency, weighted by what each adds and taken over inverse squares, is 91 cm⁻¹.", "Optical vibrations at Γ, without the longitudinal shift, run from 45 to 1003 cm⁻¹, and number 117. The lowest one's kinetic energy is 44% Ba, 37% O and 19% V, and the highest one's 83% O and 17% V. With the field that a long polar wave brings, the highest frequency in any direction is 1017 cm⁻¹, and that vibration's kinetic energy is 76% O and 24% V."]}, "run_times": {"this_calculation": ["Our DFT code, PBE0 DFPT Γ-point phonons with their ground state (40 atoms, 9 k-points): 1.9 h on 32 vCPUs (AMD EPYC).", "Our DFT code, r²SCAN DFPT Γ-point phonons with their ground state, 2 runs (40 atoms): 98 s (18 k-points) and 2.1 min (9 k-points) on 16 vCPUs (AMD EPYC).", "Our DFT code, PBE0 single point (40 atoms, 6 k-points): 46 s on 16 vCPUs (AMD EPYC).", "Our DFT code, PBE0 DFPT permittivity and Born charges with their ground state (40 atoms, 6 k-points): 7.6 min on 32 vCPUs (AMD EPYC).", "Together these used 66 vCPU-hours."]}}